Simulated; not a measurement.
{"formula": "CsHgNpTe3", "space_group": "Cmcm", "property": "refractive index and optical absorption", "method": {"name": "r²SCAN+rVV10 by independent particles, moved to HSE06's gap, without excitons, local fields, phonons or spin–orbit coupling", "program": "dft", "known_error": "We have no test on magnets, and in our tests on 54 other crystals with direct gaps over 1.2 eV, it missed the refractive index measured below the gap by 3% on average."}, "notes": ["Spin–orbit coupling, which is left out, splits a partly filled f shell, and may change the gap and this spectrum markedly.", "The onsets share the error of HSE06's gap. We have no test on such magnets, and in our tests on four magnetic dioxides of actinides HSE06 missed the measured gap by 0.3 eV on average.", "The remaining notes are on the crystal's structure and ground state.", "A partly filled 5f shell has several states in r²SCAN, and a calculation can end in one that is up to 0.1 eV per atom above the lowest, with another gap and another ranking of the magnetic orders.", "The ground state's moments on neptunium are the spins alone, without the orbital moments that spin–orbit coupling brings. The real moments on neptunium, and their order, may be quite different, or they may vanish.", "The ground state's two gaps alone don't show whether spin–orbit coupling has inverted the bands.", "With moments on an open 5f shell, the gap in r²SCAN+rVV10 was typically one to two thirds of HSE06's in our tests, both without spin–orbit coupling, which may narrow them.", "With spin–orbit coupling a gap in r²SCAN+rVV10 is usually too narrow, unless the bands are inverted, so it needn't be nearer the real one than the gap without.", "r²SCAN+rVV10 can choose the wrong magnetic order, or give one to a crystal that really has none."], "caution": "Some of these results are doubtful; see the notes after them.", "structure": {"cell": {"a": 4.578, "b": 16.619, "c": 11.929}, "sites": [["Cs", "4c", 0, 0.251, 0.25], ["Hg", "4c", 0, 0.5441, 0.25], ["Np", "4a", 0, 0, 0], ["Te", "4c", 0, 0.9344, 0.25], ["Te", "8f", 0, 0.3715, 0.5476]], "relaxed_in": "r²SCAN+rVV10", "starting_structure": "a calculated one from the Open Quantum Materials Database"}, "values": {"refractive_index_at_long_wavelengths": 2.67, "electronic_permittivity": 7.13, "refractive_index_at_589_nm": 3.19, "refractive_index_at_589_nm_by_polarisation": {"along a": 3.67, "along b": 2.74, "along c": 3.17}, "birefringence_at_long_wavelengths": 0.277, "birefringence_at_589_nm": 0.927, "abbe_number": null, "onset_of_direct_absorption_at_1_per_μm_eV": 1.89, "onset_above_band_gap_eV": 0.6, "onset_of_direct_absorption_at_10_per_μm_eV": 2.12, "direct_absorption_at_589_nm_per_μm": 9.1, "efficiency_of_an_ideal_solar_cell_0.5_μm_thick_by_direct_absorption_percent": 20.8}, "ground_state": {"method": "r²SCAN+rVV10", "program": "dft", "energy_above_hull_meV_per_atom": 0, "magnetic_order": "ferromagnetic", "kind_of_order_is_decided_in_this_method": false}, "notes_on_the_results": {"notes": ["Every transition is moved up by 0.70 eV, which makes the least direct gap 1.29 eV, as in HSE06. That is also its band gap.", "The transition across r²SCAN+rVV10's least direct gap, at Γ, is weak: its Kane energy 2|p|²/m is 0.30 eV, as a mean over polarisations (0.00 along a, 0.00 along b and 0.90 along c). The first transition at that point whose mean Kane energy is 1 eV or more lies 0.81 eV higher.", "Direct absorption that is under 1 per μm, but can still matter in a thick piece, begins at the least direct gap of 1.29 eV.", "Some polarisation reaches 1 per μm at 1.53 eV, but from 1.61 to 1.85 eV none does, and only at 2.17 eV do they all. By axis, it is first reached at 1.87 eV along a, 2.17 eV along b and 1.53 eV along c. In between, the strongest absorption falls back to 0.74 per μm, at 1.78 eV.", "Up to 8 eV, the mean ε₂, smoothed by 0.1 eV, has peaks of 2.6 at 2.2 eV and 9.4 at 4.8 eV.", "Light of 589 nm lies above the direct gap, so the index there is the real part of a complex one, which we haven't tested and which can change fast with the wavelength. The mean index doesn't rise from 656 nm to 486, where it is 3.11 and 3.11, so it has no Abbe number.", "The mean indices, the absorption, its onsets and the efficiency are from n and k averaged over the three principal polarisations, whose permittivities are the eigenvalues of the complex tensor. The electronic permittivity is the mean of those eigenvalues in the static limit, and so needn't be the mean index squared. At 589 nm the three polarisations have indices of 2.74, 3.17 and 3.67, and coefficients 4πk/λ of 0.84, 1.5 and 25 per μm. Where the polarisations differ much, a real film or powder can be far from their mean, depending on its grains' size and orientation.", "Sunlight (AM1.5G) offers 36.2 mA/cm² above the band gap of 1.29 eV, of which a film 500 nm thick on a mirror, with no reflection at its front, absorbs 23.1. With only the radiative loss of a perfect absorber with that gap, a film's efficiency would be 20.8%. That is as uncertain as the absorption near the edge.", "The shift exceeds the gap that it corrects, so the strength of the absorption near the edge is uncertain. Where that absorption is strong, the index is uncertain too, even at long wavelengths. In a magnet one shift for all transitions is crude, and those within an ion's own shell, which colour many such crystals, are missing. With Np, spin–orbit coupling could lower the edge by anything from almost nothing to about 1.2 eV, and no value from this spectrum is corrected for that. If p, d or f levels of Hg, Np and Te form a band edge, spin–orbit coupling mixes them, which can brighten a weak or forbidden transition, though not one that parity forbids, and can shrink the spread between polarisations. r²SCAN+rVV10 misplaces the f levels of Np, so the transitions from or to them are unreliable.", "A weaker band lies below the main absorption, and the onset at 1 per μm may be either's.", "The remaining notes are on the crystal's structure and ground state.", "The magnetic order is undecided, since the lowest states are too close to rank with confidence.", "The gap depends on the order: in r²SCAN+rVV10 and on the same k-points, another state, with opposed spins and no net moment, has a gap that is 0.07 eV wider."]}, "run_times": {"this_property": ["HSE06 single point with band energies, 2 runs (12 atoms, 20 k-points, bands at 4 k-points, spin-polarised): 5.2 to 10 min each on 16 vCPUs.", "PBEsol+U single point, 2 runs (12 atoms, 10 k-points, spin-polarised): 31 s to 5.7 min each on 4 vCPUs (Intel Xeon).", "PBEsol+U search for the lowest filling of the orbitals (12 atoms, 10 k-points, spin-polarised, light settings): 7.0 min on 4 vCPUs (Intel Xeon).", "r²SCAN+rVV10 single point with independent-particle optics, 2 runs (12 atoms, 96 k-points, spin-polarised): 2.4 min (1 k-point for the optics, 45 empty bands) and 20 min (101 empty bands, k·p interpolation between the k-points) on 16 vCPUs (Intel Xeon).", "Together these used 11 vCPU-hours."]}}